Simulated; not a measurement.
{"formula": "Ba2Cr4GeSe10", "space_group": "P-1", "property": "electric field gradients and quadrupole couplings", "method": {"name": "r²SCAN+rVV10", "program": "dft", "known_error": "In our tests on 74 crystals, none a known magnet or with a U, 83 quadrupole couplings lay typically 10% from the measured ones, but small ones can be far off, and in four salts with nearly degenerate d orbitals Fe's Mössbauer splittings were mostly 1.6 to 3 times too large."}, "notes": ["The gradients are for atoms at rest. Vzz is the tensor's principal value of largest size. A coupling is the size of eQVzz/h, for the isotope's tabulated quadrupole moment Q (Stone, IAEA, INDC(NDS)-0833, 2021). A site's number counts its element's sites in the structure's order.", "The gradients are those of the magnetic state, whose order, uneven filling of the orbitals or slight distortion can give a site a gradient or an asymmetry that the structure's symmetry forbids. Where it makes a site's atoms differ, the largest is given. An NQR line leaves out the hyperfine field of that order, which would split it.", "The remaining notes are on the crystal's structure and ground state.", "Without a U, the gap in r²SCAN+rVV10 of a compound with moments on an open d shell can be several times too narrow.", "r²SCAN+rVV10 can choose the wrong magnetic order, or give one to a crystal that really has none."], "caution": "Some of these results are doubtful; see the notes after them.", "structure": {"cell": {"a": 7.137, "b": 9.612, "c": 12.782, "alpha": 108.43, "beta": 97.99, "gamma": 89.85}, "sites": [["Ba", "2i", 0.211, 0.4206, 0.3247], ["Ba", "2i", 0.2698, 0.1455, 0.579], ["Cr", "2i", 0.0917, 0.0147, 0.8796], ["Cr", "2i", 0.113, 0.3399, 0.9859], ["Cr", "2i", 0.3743, 0.6641, 0.0101], ["Cr", "2i", 0.4032, 0.9836, 0.1176], ["Ge", "2i", 0.2731, 0.7518, 0.5907], ["Se", "2i", 0.0235, 0.8898, 0.6679], ["Se", "2i", 0.0986, 0.5189, 0.8821], ["Se", "2i", 0.1474, 0.1476, 0.0866], ["Se", "2i", 0.1652, 0.812, 0.153], ["Se", "2i", 0.2276, 0.7778, 0.4115], ["Se", "2i", 0.2772, 0.5132, 0.6019], ["Se", "2i", 0.3365, 0.1905, 0.852], ["Se", "2i", 0.352, 0.8528, 0.908], ["Se", "2i", 0.3997, 0.4804, 0.1102], ["Se", "2i", 0.4417, 0.1083, 0.3317]], "relaxed_in": "r²SCAN+rVV10", "starting_structure": "a calculated one from the Open Quantum Materials Database"}, "values": {"sites": {"Ba1": {"Vzz_1e21_V_per_m2": 5.73, "asymmetry": 0.25, "Vzz_axis": "along a", "isotope": "137Ba", "quadrupole_coupling_size_MHz": 32.7, "highest_NQR_line_MHz": 16.5}, "Ba2": {"Vzz_1e21_V_per_m2": -4.42, "asymmetry": 0.56, "Vzz_axis": "towards a neighbouring Se", "isotope": "137Ba", "quadrupole_coupling_size_MHz": 25.2, "highest_NQR_line_MHz": 13.2}, "Cr1": {"Vzz_1e21_V_per_m2": -0.98, "asymmetry": 0.99, "isotope": "53Cr", "quadrupole_coupling_size_MHz": 3.56, "highest_NQR_line_MHz": 2.05}, "Cr2": {"Vzz_1e21_V_per_m2": -1.09, "asymmetry": 0.86, "isotope": "53Cr", "quadrupole_coupling_size_MHz": 3.94, "highest_NQR_line_MHz": 2.2}, "Cr3": {"Vzz_1e21_V_per_m2": -0.97, "asymmetry": 0.53, "isotope": "53Cr", "quadrupole_coupling_size_MHz": 3.51, "highest_NQR_line_MHz": 1.84}, "Cr4": {"Vzz_1e21_V_per_m2": -1.14, "asymmetry": 0.19, "isotope": "53Cr", "quadrupole_coupling_size_MHz": 4.14, "highest_NQR_line_MHz": 2.08}, "Ge": {"Vzz_1e21_V_per_m2": 1.47, "asymmetry": 0.8, "isotope": "73Ge", "quadrupole_coupling_size_MHz": 6.95, "highest_NQR_line_MHz": 1.1}, "Se1": {"Vzz_1e21_V_per_m2": 26.8, "asymmetry": 0.53}, "Se2": {"Vzz_1e21_V_per_m2": -4.11, "asymmetry": 0.15}, "Se3": {"Vzz_1e21_V_per_m2": 5.37, "asymmetry": 0.5}, "Se4": {"Vzz_1e21_V_per_m2": -7.03, "asymmetry": 0.54}, "Se5": {"Vzz_1e21_V_per_m2": 33.7, "asymmetry": 0.09}, "Se6": {"Vzz_1e21_V_per_m2": 34.9, "asymmetry": 0.13}, "Se7": {"Vzz_1e21_V_per_m2": -9.77, "asymmetry": 0.63}, "Se8": {"Vzz_1e21_V_per_m2": 4.94, "asymmetry": 0.19}, "Se9": {"Vzz_1e21_V_per_m2": -4.83, "asymmetry": 0.42}, "Se10": {"Vzz_1e21_V_per_m2": 27.3, "asymmetry": 0.48}}}, "ground_state": {"method": "r²SCAN+rVV10", "program": "dft", "energy_above_hull_meV_per_atom": 0, "magnetic_order": "antiferromagnetic"}, "notes_on_the_results": {"notes": ["Where the asymmetry is near 1, Vzz's sign and axis say little.", "The remaining notes are on the crystal's structure and ground state.", "Against the structure on which the magnetic orders were first compared, the lowest one's relaxation shifts atoms by up to 0.06 Å."]}, "run_times": {"this_property": ["r²SCAN+rVV10 single point with electric field gradients (68 atoms, 32 k-points, spin-polarised): 5.6 min on 32 vCPUs (Intel Xeon)."]}}